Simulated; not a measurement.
{"formula": "Zr6CS3", "space_group": "P2_1/c", "property": "Bader charges", "method": {"name": "r²SCAN, with Bader's analysis of the density", "program": "our DFT code", "known_error": "In our tests on over 100 crystals, our DFT code's and VASP's mean charges of an element differed by 0.01 e in the median, and by about 0.3 e at most, in perchlorates, where our DFT code's match a calculation with all the electrons."}, "notes": ["Sites are numbered by element in the order of the structure's list, and are given only where an element's atoms differ by 0.05 e or more.", "A Bader charge is not an oxidation state: in a salt it's usually smaller, and in an alloy it also counts how the atoms share the space.", "Our own script averages the atoms' charges, and gives any maximum of the density on a bond between two like atoms of a non-metal or metalloid to those atoms.", "Electrons between the atoms, as in an electride, count as an atom's unless the density has a maximum there."], "structure": {"cell": {"a": 6.067, "b": 6.599, "c": 10.561, "beta": 123.48}, "sites": [["Zr", "4e", 0.0859, 0.195, 0.4351], ["Zr", "4e", 0.2518, 0.6612, 0.4259], ["Zr", "4e", 0.3986, 0.0237, 0.2332], ["C", "2a", 0, 0, 0], ["S", "2d", 0.5, 0, 0.5], ["S", "4e", 0.1822, 0.125, 0.7373]], "relaxed_in": "r²SCAN", "starting_structure": "a calculated one from the Alexandria database"}, "values": {"mean_charges_e": {"Zr": 1.22, "C": -2.26, "S": -1.68}, "charges_of_unlike_sites_e": {"Zr1": 1.26, "Zr2": 1.21, "Zr3": 1.19}, "mean_basin_volumes_Å3": {"Zr": 16.5, "C": 14.8, "S": 20.9}}, "ground_state": {"method": "r²SCAN", "program": "our DFT code", "energy_above_hull_meV_per_atom": 87, "magnetic_order": "none"}, "run_times": {"this_property": ["Our DFT code, r²SCAN single point with Bader charges (20 atoms, 240 k-points): 31 s on 16 vCPUs (Intel Xeon)."]}}